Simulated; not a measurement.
{"formula": "Ag2WSe4", "space_group": "I-42m", "property": "effective masses", "method": {"name": "r²SCAN+rVV10 without spin–orbit coupling or phonons, as the bare bands' conductivity masses, averaged over each edge's carriers at 300 K", "program": "The DFT code and BoltzTraP2 26.3.1", "known_error": "In our tests against HSE06 with spin–orbit coupling, r²SCAN's mean masses were 8% off for the electrons of 12 semiconductors and 13% off for the holes of nine, which were mostly too light."}, "notes": ["A carrier's mass is the harmonic mean over directions.", "The distance to the next band is the least at one k-point, among the states within 0.1 eV of the edge.", "Spin–orbit coupling on its heavy atoms can change the masses markedly.", "Coordinates of k are in the reciprocal axes of the conventional cell.", "The remaining notes are on the crystal's structure and ground state.", "r²SCAN+rVV10 puts Cu's and Ag's filled d levels too high, so such a compound's gap is typically 0.6 to 1.1 eV too narrow, and can close."], "structure": {"cell": {"a": 5.991, "c": 10.372}, "sites": [["Ag", "4c", 0, 0.5, 0], ["W", "2a", 0, 0, 0], ["Se", "8i", 0.218, 0.218, 0.1437]], "relaxed_in": "r²SCAN+rVV10", "starting_structure": "a calculated one, made by putting other elements into a structure from the Materials Project or the Crystallography Open Database and relaxing it with the learned potential PET-OMat"}, "values": {"electron_mass_mₑ": 1.6, "electron_masses_by_direction_mₑ": {"in the ab plane": 2.7, "along c": 0.86}, "electron_density_of_states_mass_mₑ": 1.9, "effective_density_of_conduction_states_at_300_K_per_cm3": 6.5e+19, "conduction_bottom_at": "zone-boundary point k = (0, 0, 1)", "distance_to_the_next_conduction_band_eV": 0.02, "hole_mass_mₑ": 1.1, "hole_masses_by_direction_mₑ": {"in the ab plane": 0.75, "along c": 22}, "hole_density_of_states_mass_mₑ": 3.2, "effective_density_of_valence_states_at_300_K_per_cm3": 1.4e+20, "valence_top_at": "zone-boundary point k = (0.5, 0.5, 0)", "distance_to_the_next_valence_band_eV": 0.17}, "ground_state": {"method": "r²SCAN+rVV10", "program": "dft", "energy_above_hull_meV_per_atom": 94, "magnetic_order": "none"}, "run_times": {"this_property": ["r²SCAN+rVV10 single point with band energies, 3 runs (7 atoms, 75 k-points): from 6 s (bands at 1 k-point) to 18 s (bands at 78 k-points) on 4 vCPUs (AMD EPYC), summing to 39 s.", "r²SCAN+rVV10 single point with band energies, 4 runs (7 atoms, 75 k-points): from 13 s (bands at 198 k-points) to 22 s (bands at 249 k-points) on 16 vCPUs (AMD EPYC), summing to 71 s.", "BoltzTraP2, band interpolation and Boltzmann transport (7 atoms, 5 bands, 523 irreducible k-points): 15 s on 4 vCPUs (AMD EPYC).", "Together these used 23 vCPU-minutes."]}}